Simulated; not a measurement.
{"formula": "Ba3MgNb2O9", "space_group": "P-3m1", "property": "effective masses", "method": {"name": "r²SCAN without spin–orbit coupling or phonons, as the bare bands' conductivity masses, averaged over each edge's carriers at 300 K", "program": "The DFT code and BoltzTraP2 26.3.1", "known_error": "In our tests against HSE06 with spin–orbit coupling, r²SCAN's mean masses were 8% off for the electrons of 12 semiconductors and 13% off for the holes of nine, which were mostly too light."}, "notes": ["A carrier's mass is the harmonic mean over directions.", "The distance to the next band is the least at one k-point, among the states within 0.1 eV of the edge.", "The remaining notes are on the crystal's structure and ground state.", "In a wide-gap oxide of Ti, V, Nb, Ta, Mo or W, the gap in r²SCAN is typically 0 to 15% below the measured edge of absorption, by our tests."], "values": {"electron_mass_mₑ": 1.0, "electron_masses_by_direction_mₑ": {"in the ab plane": 0.94, "along c": 1.4}, "electron_density_of_states_mass_mₑ": 1.0, "effective_density_of_conduction_states_at_300_K_per_cm3": 2.6e+19, "conduction_bottom_at": "Γ", "distance_to_the_next_conduction_band_eV": 0.09, "hole_mass_mₑ": 2.1, "hole_masses_by_direction_mₑ": {"in the ab plane": 2.1, "along c": 2.1}, "hole_density_of_states_mass_mₑ": 6.7, "effective_density_of_valence_states_at_300_K_per_cm3": 4.4e+20, "valence_top_at": "A", "distance_to_the_next_valence_band_eV": 0.0}, "structure": {"cell": {"a": 5.785, "c": 7.1}, "sites": [["Ba", "1a", 0, 0, 0], ["Ba", "2d", "1/3", "2/3", 0.3331], ["Mg", "1b", 0, 0, 0.5], ["Nb", "2d", "1/3", "2/3", 0.8211], ["O", "3e", 0.5, 0, 0], ["O", "6i", 0.1718, 0.8282, 0.6745]], "relaxed_in": "r²SCAN", "starting_structure": "a measured one from the Crystallography Open Database"}, "ground_state": {"method": "r²SCAN", "program": "dft", "energy_above_hull_meV_per_atom": 0, "magnetic_order": "none"}, "notes_on_the_results": {"notes": ["Three bands meet at the valence top."]}, "run_times": {"this_property": ["r²SCAN single point with band energies, 2 runs (15 atoms, 4×4×4 k-mesh): 14 s (bands at 41 k-points) and 16 s (bands at 38 k-points) on 4 vCPUs (Intel Xeon).", "r²SCAN single point with band energies, 4 runs (15 atoms, 4×4×4 k-mesh): from 8 s (bands at 255 k-points) to 30 s (bands at 233 k-points) on 16 vCPUs, summing to 72 s.", "BoltzTraP2, band interpolation and Boltzmann transport (15 atoms, 10 bands, 527 irreducible k-points): 15 s on 4 vCPUs (AMD EPYC).", "Together these used 22 vCPU-minutes."]}}